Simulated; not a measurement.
{"formula": "Tb4Mg3Co2", "space_group": "P2/m", "property": "magnetic ordering temperature, exchange couplings and magnons", "method": {"name": "r²SCAN linear response, with a classical Monte Carlo", "program": "Our DFT code and UppASD 6.0.2"}, "notes": ["The spins are turned slightly, with all the electrons free to relax, and the energy is mapped on E = −Σ J e·e over pairs of unit vectors, so a positive J favours parallel spins.", "The Curie–Weiss temperature is much rougher than an ordering temperature, and can have the wrong sign where couplings compete.", "A coupling's neighbours are the number of such pairs that an atom of its first site has, on average.", "An element's sites are numbered as they come in the structure.", "The remaining notes are on the crystal's structure and ground state.", "Tb is calculated as trivalent, with its 4f electrons held in the core, so their moment and levels are left out. Its PAW file is pslibrary's, regenerated with an added f projector that was set by agreement with VASP.", "r²SCAN puts the magnetic metals Cr, Fe and Co too low in energy beside many of their compounds, so one that has been made can seem unstable, most of all where that element is among its competing phases.", "r²SCAN can give a metal moments that are too large, or that the real one lacks, and can choose the wrong order."], "caution": "Some of these results are doubtful; see the notes after them.", "values": {"neel_temperature_without_4f_moments_K": 252, "mean_field_temperature_without_4f_moments_K": 600, "curie_weiss_temperature_without_4f_moments_K": 571, "model_keeps_the_order": true, "magnon_bandwidth_meV": 578, "fastest_magnon_speed_km_per_s": 19, "slowest_magnon_speed_km_per_s": 7.7, "mean_spins_by_hirshfeld_partitioning_μB": {"Co": 1.11}, "chief_couplings": [{"pair": "Co–Co", "distance_Å": 2.32, "neighbours": 1, "spins": "parallel", "J_meV": 66.2}, {"pair": "Co–Co", "distance_Å": 3.61, "neighbours": 2, "spins": "parallel", "J_meV": 45.8}, {"pair": "Co–Co", "distance_Å": 4.29, "neighbours": 2, "spins": "parallel", "J_meV": -9.8}, {"pair": "Co–Co", "distance_Å": 6.16, "neighbours": 1, "spins": "parallel", "J_meV": 5.6}, {"pair": "Co–Co", "distance_Å": 7.21, "neighbours": 2, "spins": "parallel", "J_meV": 8.2}, {"pair": "Co–Co", "distance_Å": 7.58, "neighbours": 2, "spins": "parallel", "J_meV": -4.1}, {"pair": "Co–Co", "distance_Å": 11.06, "neighbours": 2, "spins": "parallel", "J_meV": -1.1}, {"pair": "Co–Co", "distance_Å": 11.06, "neighbours": 4, "spins": "opposed", "J_meV": 0.1}]}, "structure": {"cell": {"a": 7.619, "b": 3.606, "c": 8.374, "beta": 109.37}, "sites": [["Tb", "2m", 0.0943, 0, 0.7225], ["Tb", "2m", 0.3944, 0, 0.1784], ["Mg", "1b", 0, 0.5, 0], ["Mg", "2n", 0.2945, 0.5, 0.4998], ["Co", "2n", 0.3533, 0.5, 0.898]], "relaxed_in": "r²SCAN", "starting_structure": "a calculated one from the Materials Project"}, "ground_state": {"method": "r²SCAN", "program": "our DFT code", "energy_above_hull_meV_per_atom": 3, "magnetic_order_without_4f_moments": "antiferromagnetic"}, "notes_on_the_results": {"notes": ["In this calculation it is a metal. The moments on Tb1 (0.26 μB) and Tb2 (0.21 μB) count as induced, and not as spins. Induced moments are by Hirshfeld's partitioning. The spins of Co are given the atoms' own moments, by Hirshfeld's partitioning, since our DFT code's figure for the moment that turns with each is much smaller, or of the other sign. The magnons depend on that choice, and are rough. The 4f spins of Tb are left out, since those electrons are held in the core. So these results are for the other spins alone. In the real crystal the 4f spins couple to those, which can change the order, its temperature and its magnons, most where the other spins' own couplings are weak.", "All of one atom's couplings add up to: Co +155 meV. In such a sum each counts as positive where it favours this order. The model fades them out between 12 and 24 Å, and each sum is of the faded ones, though the chief couplings are given whole. In the model, parallel spins lie 3.7 meV per spin above this order, with the structure held.", "In the model this order is stable against every small turn, so no spiral, canting or other order lies lower.", "Moments this small change their size as they turn, which the model leaves out, so the temperatures may be wrong by a factor of two or more.", "The magnons are from linear spin-wave theory without anisotropy. The higher magnons would be broadened by the electrons' spin flips. The model holds these small moments at a fixed size, so its magnons may be far off.", "The response is on a k-mesh of 240 points, with a smearing of 0.1 eV.", "A metal's distant couplings converge slowly. In our test on 142 metals of up to 16 atoms, by the force theorem, a k-mesh 1.5 times as fine, with the couplings faded out by 36 Å, changed the mean-field temperature by a median 1%. It changed those stiffnesses and magnon speeds that we would give as values by a median 3%, and one in ten by over 14%, and it reversed the order's stability against small turns in 9 of the metals."]}, "run_times": {"this_property": ["Our DFT code, r²SCAN single point (18 atoms, 36 k-points, spin-polarised, light settings): 8 s on 16 vCPUs (AMD EPYC).", "Our DFT code, r²SCAN single point with exchange couplings (18 atoms, 240 k-points, spin-polarised): 31 min on 16 vCPUs (Intel Xeon).", "UppASD, classical Heisenberg Monte Carlo temperature scan with the model's ground state and spin waves (4 spins and 1,074 couplings per cell, supercells of some thousands of spins): 12 min on 2 vCPUs (AMD EPYC).", "Together these used 8.6 vCPU-hours."]}}